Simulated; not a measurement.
{"formula": "NpS", "space_group": "Fm-3m", "property": "Bader charges", "method": {"name": "r²SCAN, with Bader's analysis of the density", "program": "our DFT code", "known_error": "In our tests on over 100 crystals, our DFT code's and VASP's mean charges of an element differed by 0.01 e in the median, and by about 0.3 e at most, in perchlorates, where our DFT code's match a calculation with all the electrons."}, "notes": ["A Bader charge is not an oxidation state: in a salt it's usually smaller, and in an alloy it also counts how the atoms share the space.", "Our own script averages the atoms' charges, and gives any maximum of the density on a bond between two like atoms of a non-metal or metalloid to those atoms.", "Electrons between the atoms, as in an electride, count as an atom's unless the density has a maximum there.", "The values leave out spin–orbit coupling.", "The remaining notes are on the crystal's structure and ground state.", "A partly filled 5f shell has several states in r²SCAN, and a calculation can end in one that is up to 0.1 eV per atom above the lowest, with another gap and another ranking of the magnetic orders. In our tests, r²SCAN's volumes for metals with moments on uranium, plutonium or americium ran from 6% too small to 15% too large.", "The ground state's moments on neptunium are the spins alone, without the orbital moments that spin–orbit coupling brings. The real moments on neptunium, and their order, may be quite different, and in many such metals they vanish.", "DFT can miss strong correlation in the 5f bands of neptunium, so the real states at the Fermi level may be quite different.", "r²SCAN can give a metal moments that are too large, or that the real one lacks, and can choose the wrong order."], "caution": "The crystal's structure or ground state is in some doubt; see the notes after the results.", "structure": {"cell": {"a": 5.663}, "sites": [["Np", "4a", 0, 0, 0], ["S", "4b", 0.5, 0.5, 0.5]], "relaxed_in": "r²SCAN", "starting_structure": "a calculated one from the Materials Project"}, "values": {"mean_charges_e": {"Np": 1.54, "S": -1.54}, "mean_basin_volumes_Å3": {"Np": 21.5, "S": 23.9}}, "ground_state": {"method": "r²SCAN", "program": "our DFT code", "energy_above_hull_meV_per_atom": 43, "magnetic_order": "ferromagnetic", "kind_of_order_is_decided_in_this_method": false}, "notes_on_the_results": {"notes": ["The remaining notes are on the crystal's structure and ground state.", "The crystal lies 43 meV per atom above another structure of this formula, one from the Materials Project in space group Fm-3m, which starts out like this one and relaxes to a lower minimum.", "The magnetic order is undecided, since the states that were compared may fill their orbitals differently.", "An earlier run with moments ended about 43 meV per atom below the ground state that is given, in a state of the electrons that the final runs didn't find again. So the crystal's energy is probably too high by about that, and the differences between its magnetic orders are in doubt.", "A distortion to a lower symmetry strains the crystal by up to 1.1%, which is averaged out in the structure that is given.", "Spin–orbit coupling takes the ground state's density of states at the Fermi level from 0.80 to 1.07 per eV per atom. So large a change may come from a sharp peak, and is then unreliable."]}, "run_times": {"this_property": ["Our DFT code, r²SCAN single point with Bader charges (2 atoms, 17×17×17 k-mesh, spin-polarised): 72 s on 4 vCPUs (AMD EPYC)."]}}